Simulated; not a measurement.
{"series": "Ions by the loss of Cl from AsH₃₋ₙClₙ, in the gas", "what_changes": "the number of H ligands that Cl replaces, n", "about": "These values are gathered from the members' own records, and the series may have further members that aren't given here. A pair of members is compared in the methods that have both. The methods disagree on it if two put it in opposite orders, each by more than any stated margin, and it's otherwise too close to tell if one is within that margin. Signs are counted likewise. A percentage is null where the mean size is within the margin. Agreement between methods doesn't show that they're right.", "quantities": [{"quantity": "the threshold at 0 K of dissociative attachment, with the electron on what is lost, in eV", "methods_and_checks": ["A threshold is the least energy that an electron has to bring for the parts at rest, with no barrier or resonance calculated, and a negative one means that the step gives out energy. Single points in PySCF, in a triple-zeta basis with diffuse functions (quadruple zeta for CCSD(T)), on ωB97X-D3(BJ) structures, with a shared spin–orbit shift and, unless the value is vertical, zero-point energy. A member may never have been made. Each ion has the lowest form that any start reached. Other isomers weren't searched for, and may lie lower. Thresholds of attachment aren't checked against measurements."], "members": [{"member": "e⁻ + AsH2Cl → AsH2 + Cl⁻", "ωB97M-V": -0.45, "PBE0-D3(BJ)": -0.38, "r²SCAN-D4": -0.46, "B2GP-PLYP-D3(BJ)": -0.44, "CCSD(T)": -0.45}, {"member": "e⁻ + AsHCl2 → AsHCl + Cl⁻", "ωB97M-V": -0.43, "PBE0-D3(BJ)": -0.35, "r²SCAN-D4": -0.41, "B2GP-PLYP-D3(BJ)": -0.41, "CCSD(T)": -0.41}, {"member": "e⁻ + AsCl3 → AsCl2 + Cl⁻", "ωB97M-V": -0.44, "PBE0-D3(BJ)": -0.37, "r²SCAN-D4": -0.4, "B2GP-PLYP-D3(BJ)": -0.41, "CCSD(T)": -0.4}], "agreement": {"margin": 0.05, "all methods": {"on_each_member's_sign": {"agree": 3, "disagree": 0}, "on_each_pair's_order": {"agree": 0, "disagree": 0, "too_close_to_tell": 3}}, "PBE0-D3(BJ) against ωB97M-V": {"on_each_member's_sign": {"agree": 3, "disagree": 0}, "on_each_pair's_order": {"agree": 0, "disagree": 0, "too_close_to_tell": 3}, "mean_difference": 0.0733, "mean_absolute_difference_as_percent_of_the_mean_size": 16.7, "mean_absolute_difference_in_changes_between_members_as_percent_of_their_mean_size": null}, "r²SCAN-D4 against ωB97M-V": {"on_each_member's_sign": {"agree": 3, "disagree": 0}, "on_each_pair's_order": {"agree": 0, "disagree": 0, "too_close_to_tell": 3}, "mean_difference": 0.0167, "mean_absolute_difference_as_percent_of_the_mean_size": 5.3, "mean_absolute_difference_in_changes_between_members_as_percent_of_their_mean_size": null}, "B2GP-PLYP-D3(BJ) against ωB97M-V": {"on_each_member's_sign": {"agree": 3, "disagree": 0}, "on_each_pair's_order": {"agree": 0, "disagree": 0, "too_close_to_tell": 3}, "mean_difference": 0.02, "mean_absolute_difference_as_percent_of_the_mean_size": 4.5, "mean_absolute_difference_in_changes_between_members_as_percent_of_their_mean_size": null}, "CCSD(T) against ωB97M-V": {"on_each_member's_sign": {"agree": 3, "disagree": 0}, "on_each_pair's_order": {"agree": 0, "disagree": 0, "too_close_to_tell": 3}, "mean_difference": 0.02, "mean_absolute_difference_as_percent_of_the_mean_size": 4.5, "mean_absolute_difference_in_changes_between_members_as_percent_of_their_mean_size": null}}}, {"quantity": "the threshold at 0 K of dissociative ionisation, in eV", "methods_and_checks": ["A threshold is the least energy that an electron has to bring for the parts at rest, with no barrier or resonance calculated, and a negative one means that the step gives out energy. Single points in PySCF, in a triple-zeta basis with diffuse functions (quadruple zeta for CCSD(T)), on ωB97X-D3(BJ) structures, with a shared spin–orbit shift and, unless the value is vertical, zero-point energy. A member may never have been made. Each ion has the lowest form that any start reached. Other isomers weren't searched for, and may lie lower. The check that follows covers only the members that are marked as within it. On 16 measured thresholds of dissociative ionisation (of halomethanes, three hydrides and three carbonyls), ωB97M-V is off by a mean of 0.25 eV (2.1%), which passes the limit of 3% that was set beforehand, as do its trends."], "members": [{"member": "e⁻ + AsH2Cl → AsH2⁺ + Cl + 2 e⁻", "ωB97M-V": 12.44, "PBE0-D3(BJ)": 12.63, "r²SCAN-D4": 12.78, "B2GP-PLYP-D3(BJ)": 12.41, "CCSD(T)": 12.42}, {"member": "e⁻ + AsCl3 → AsCl2⁺ + Cl + 2 e⁻", "ωB97M-V": 11.75, "PBE0-D3(BJ)": 11.82, "r²SCAN-D4": 11.83, "B2GP-PLYP-D3(BJ)": 11.71, "CCSD(T)": 11.73}], "agreement": {"margin": 0.05, "all methods": {"on_each_member's_sign": {"agree": 2, "disagree": 0}, "on_each_pair's_order": {"agree": 1, "disagree": 0}}, "PBE0-D3(BJ) against ωB97M-V": {"on_each_member's_sign": {"agree": 2, "disagree": 0}, "on_each_pair's_order": {"agree": 1, "disagree": 0}, "mean_difference": 0.13, "mean_absolute_difference_as_percent_of_the_mean_size": 1.1, "mean_absolute_difference_in_changes_between_members_as_percent_of_their_mean_size": 17.4}, "r²SCAN-D4 against ωB97M-V": {"on_each_member's_sign": {"agree": 2, "disagree": 0}, "on_each_pair's_order": {"agree": 1, "disagree": 0}, "mean_difference": 0.21, "mean_absolute_difference_as_percent_of_the_mean_size": 1.7, "mean_absolute_difference_in_changes_between_members_as_percent_of_their_mean_size": 37.7}, "B2GP-PLYP-D3(BJ) against ωB97M-V": {"on_each_member's_sign": {"agree": 2, "disagree": 0}, "on_each_pair's_order": {"agree": 1, "disagree": 0}, "mean_difference": -0.035, "mean_absolute_difference_as_percent_of_the_mean_size": 0.3, "mean_absolute_difference_in_changes_between_members_as_percent_of_their_mean_size": 1.4}, "CCSD(T) against ωB97M-V": {"on_each_member's_sign": {"agree": 2, "disagree": 0}, "on_each_pair's_order": {"agree": 1, "disagree": 0}, "mean_difference": -0.02, "mean_absolute_difference_as_percent_of_the_mean_size": 0.2, "mean_absolute_difference_in_changes_between_members_as_percent_of_their_mean_size": 0.0}}}, {"quantity": "the threshold at 0 K of dissociative attachment, with the electron on what remains, in eV", "methods_and_checks": ["A threshold is the least energy that an electron has to bring for the parts at rest, with no barrier or resonance calculated, and a negative one means that the step gives out energy. Single points in PySCF, in a triple-zeta basis with diffuse functions (quadruple zeta for CCSD(T)), on ωB97X-D3(BJ) structures, with a shared spin–orbit shift and, unless the value is vertical, zero-point energy. A member may never have been made. Each ion has the lowest form that any start reached. Other isomers weren't searched for, and may lie lower. Thresholds of attachment aren't checked against measurements."], "members": [{"member": "e⁻ + AsH2Cl → AsH2⁻ + Cl", "ωB97M-V": 1.94, "PBE0-D3(BJ)": 1.98, "r²SCAN-D4": 1.95, "B2GP-PLYP-D3(BJ)": 1.94, "CCSD(T)": 1.85}, {"member": "e⁻ + AsCl3 → AsCl2⁻ + Cl", "note": "The methods disagree on the spin of AsCl2⁻: the triplet is lower in r²SCAN-D4, by up to 0.04 eV. The relaxed AsCl2⁻ is taken as the singlet in every method.", "ωB97M-V": 1.38, "PBE0-D3(BJ)": 1.5, "r²SCAN-D4": 1.56, "B2GP-PLYP-D3(BJ)": 1.4, "CCSD(T)": 1.33}], "agreement": {"margin": 0.05, "all methods": {"on_each_member's_sign": {"agree": 2, "disagree": 0}, "on_each_pair's_order": {"agree": 1, "disagree": 0}}, "PBE0-D3(BJ) against ωB97M-V": {"on_each_member's_sign": {"agree": 2, "disagree": 0}, "on_each_pair's_order": {"agree": 1, "disagree": 0}, "mean_difference": 0.08, "mean_absolute_difference_as_percent_of_the_mean_size": 4.8, "mean_absolute_difference_in_changes_between_members_as_percent_of_their_mean_size": 14.3}, "r²SCAN-D4 against ωB97M-V": {"on_each_member's_sign": {"agree": 2, "disagree": 0}, "on_each_pair's_order": {"agree": 1, "disagree": 0}, "mean_difference": 0.095, "mean_absolute_difference_as_percent_of_the_mean_size": 5.7, "mean_absolute_difference_in_changes_between_members_as_percent_of_their_mean_size": 30.4}, "B2GP-PLYP-D3(BJ) against ωB97M-V": {"on_each_member's_sign": {"agree": 2, "disagree": 0}, "on_each_pair's_order": {"agree": 1, "disagree": 0}, "mean_difference": 0.01, "mean_absolute_difference_as_percent_of_the_mean_size": 0.6, "mean_absolute_difference_in_changes_between_members_as_percent_of_their_mean_size": 3.6}, "CCSD(T) against ωB97M-V": {"on_each_member's_sign": {"agree": 2, "disagree": 0}, "on_each_pair's_order": {"agree": 1, "disagree": 0}, "mean_difference": -0.07, "mean_absolute_difference_as_percent_of_the_mean_size": 4.2, "mean_absolute_difference_in_changes_between_members_as_percent_of_their_mean_size": 7.1}}}]}